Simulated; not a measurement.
{"formula": "BaSrRhAs", "space_group": "Amm2", "property": "optical response and colour of a metal", "method": {"name": "r²SCAN+rVV10", "program": "dft", "known_error": "In our tests on 21 metals, its reflectance near 633 nm missed the measured one by 4 percentage points in the median, but by 19 to 28 in copper, TiN and AuAl₂, and in an earlier test by 38 in VN."}, "notes": ["The spectrum is that of independent particles, without local fields or spin–orbit coupling. The free electrons' damping isn't calculated, but taken as 0.1 eV. The transitions between bands are smeared by 0.1 eV, and their lifetimes, which would smooth peaks and dips, are left out.", "A reflectance is a flat surface's at normal incidence, and the colour is that of its mirror reflection in daylight. They and ε are means over polarisations. The film is free-standing and has that mean ε, and the sunlight is AM1.5G. The sphere is far smaller than the wavelength, and a value for a range is a mean over photon energy."], "caution": "Some of these results are doubtful; see the notes after them.", "values": {"unscreened_plasma_energy_of_free_electrons_eV": null, "polarisation_of_plasmon_and_onset": "none, as they are those of the mean ε", "lowest_plasmon_eV": null, "interband_onset_eV": 0.43, "reflectance_percent": {"450 nm": 41, "550 nm": 50, "633 nm": 52, "650 nm": 50}, "permittivity_at_633_nm": {"ε1": 12, "ε2": 23}, "interband_ε2": {"0.5 eV": 2.1, "0.75 eV": 5.9, "1 eV": 6.4, "1.25 eV": 5.7, "1.5 eV": 10, "2 eV": 24, "3 eV": 9.3, "5 eV": 6.1}, "colour_CIELAB": {"L*": 75, "a*": 2, "b*": 10, "C*": 10}, "sunlight_absorbed_by_an_opaque_piece_percent": 57, "daylight_through_a_10_nm_film_percent": 27, "width_of_hyperbolic_range_eV": 0.0, "absorption_of_a_small_sphere_in_water_um2_per_um3": {"400 to 700 nm": 17, "700 to 1350 nm": 2.5}, "mean_interband_ε2_from_800_to_2500_nm": 6.3}, "structure": {"cell": {"a": 4.679, "b": 4.755, "c": 10.003}, "sites": [["Ba", "2a", 0, 0, 0], ["Sr", "2b", 0.5, 0, 0.2972], ["Rh", "2a", 0, 0, 0.7058], ["As", "2b", 0.5, 0, 0.6109]], "relaxed_in": "r²SCAN+rVV10", "starting_structure": "a calculated one from the Alexandria database"}, "ground_state": {"method": "r²SCAN+rVV10", "program": "dft", "energy_above_hull_meV_per_atom": 97, "magnetic_order": "none"}, "notes_on_the_results": {"notes": ["In this method it is a semimetal, whose few free carriers depend on how the Fermi level is smeared. Their plasma energy comes out about 0.8 eV (1.1 along a, 0.6 along b and 0.5 along c), which is too rough to count as a value, and the plasmon gets none either.", "Up to 8 eV, the mean ε₂ of the transitions between bands has local peaks of 7.1 at 0.9 eV and 24 at 2.0 eV. It first reaches 1 at 0.43 eV.", "At 633 nm, depending on the polarisation, it reflects 50% along a, 55% along b and 50% along c, a contrast of 5 points.", "Between 0.5 and 5 eV, a small sphere of it in water absorbs with its most prominent peak at 3.32 eV, where its cross-section for each volume is 34 μm² per μm³ and ε is 0.41 + 8.2i for the polarisation that absorbs most. By 5 eV that cross-section has risen further, to 61. The sphere's plasmon needs ε₁ near −3.5 and a small ε₂.", "From 4.03 eV to 6.75 eV, ε₁ is negative for one polarisation and positive for another, and that is the widest of several such stretches. But to count as hyperbolic it has to be larger in size than ε₂ in both, and no such range is 0.05 eV wide. Within that stretch it comes nearest at 4.88 eV, where ε is −0.54 + 4.8i along a, 2.3 + 6.2i along b and −2.1 + 8.4i along c.", "The remaining notes are on the crystal's structure and ground state.", "The ground state's bands, in r²SCAN+rVV10, touch or overlap only slightly, and that functional can close a real gap."]}, "run_times": {"this_property": ["r²SCAN+rVV10 single point with independent-particle optics (4 atoms, 640 k-points, 320-point k-mesh for the optics, 73 bands, k·p interpolation between the k-points): 64 s on 4 vCPUs (AMD EPYC)."]}}